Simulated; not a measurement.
{"series": "Permittivity and gap: anatase TiO₂ with 1 M for Ti and 1 interstitial H in 16 formula units, in the lowest arrangement found, stress-free", "what_changes": "M", "about": "These values are gathered from the members' own records, and the series may have further members that aren't given here. A pair of members is compared in the methods that have both. The methods disagree on it if two put it in opposite orders, each by more than any stated margin, and it's otherwise too close to tell if one is within that margin. Signs are counted likewise. A percentage is null where the mean size is within the margin. Agreement between methods doesn't show that they're right.", "quantities": [{"quantity": "1000 over the mean static permittivity", "methods_and_checks": ["DFT in VASP at 0 K, in small ordered cells, from structures that the learned potential PET-MAD proposed. Each functional has its own relaxations. A ferroelectric cell's permittivity is that of one frozen domain. So a dopant or strain that makes it more polar can lower it here, and yet raise it at room temperature, by bringing the Curie point nearer. No such permittivity has a check against measurements. Of the checks against measurements that bear on such cells, r²SCAN+rVV10 passed 1 and missed 3, as the members' records say. It missed the check of changes with doping and alloying. A doped cell is one arrangement in one shape of cell, either of which can decide the sign of a change."], "members": [{"member": "Al", "note": "By formal charges, its ions' shifts give a polarisation in µC/cm² of 2.7 in r²SCAN+rVV10, 2.7 in PBEsol and 2.4 in the LDA.", "r²SCAN+rVV10": 23.4, "PBEsol": 21.5, "LDA": 25.1}, {"member": "B", "note": "By formal charges, its ions' shifts give a polarisation in µC/cm² of 12.6 in r²SCAN+rVV10, 12.9 in PBEsol and 13.4 in the LDA.", "r²SCAN+rVV10": 23.2, "PBEsol": 21.4, "LDA": 25.0}, {"member": "Bi", "note": "By formal charges, its ions' shifts give a polarisation in µC/cm² of 3.1 in r²SCAN+rVV10, 3.5 in PBEsol and 4.4 in the LDA.", "r²SCAN+rVV10": 23.1, "PBEsol": 21.3, "LDA": 25.0}, {"member": "Dy", "note": "By formal charges, its ions' shifts give a polarisation in µC/cm² of 0.3 in r²SCAN+rVV10, 0.8 in PBEsol and 1.3 in the LDA. Its own record lists a doubt.", "r²SCAN+rVV10": 22.3, "PBEsol": 20.6, "LDA": 22.7}, {"member": "Er", "note": "Its own record lists a doubt.", "r²SCAN+rVV10": 22.0, "PBEsol": 20.5, "LDA": 21.5}, {"member": "Ga", "note": "By formal charges, its ions' shifts give a polarisation in µC/cm² of 2.4 in r²SCAN+rVV10, 2.3 in PBEsol and 2.1 in the LDA.", "r²SCAN+rVV10": 22.5, "PBEsol": 20.6, "LDA": 24.5}, {"member": "Gd", "note": "By formal charges, its ions' shifts give a polarisation in µC/cm² of 0.2 in r²SCAN+rVV10, 0.8 in PBEsol and 1.7 in the LDA. Its own record lists a doubt.", "r²SCAN+rVV10": 22.3, "PBEsol": 20.1, "LDA": 23.2}, {"member": "In", "note": "By formal charges, its ions' shifts give a polarisation in µC/cm² of 1.9 in r²SCAN+rVV10, 2.4 in PBEsol and 1.5 in the LDA. Its own record lists a doubt.", "r²SCAN+rVV10": 16.2, "PBEsol": 16.4, "LDA": 20.1}, {"member": "La", "note": "By formal charges, its ions' shifts give a polarisation in µC/cm² of 2.8 in r²SCAN+rVV10, 2.9 in PBEsol and 5.5 in the LDA.", "r²SCAN+rVV10": 25.0, "PBEsol": 23.3, "LDA": 25.9}, {"member": "Lu", "note": "Its own record lists a doubt.", "r²SCAN+rVV10": 20.8, "PBEsol": 19.8, "LDA": 20.8}, {"member": "Nd", "note": "By formal charges, its ions' shifts give a polarisation in µC/cm² of 3.2 in r²SCAN+rVV10, 3.6 in PBEsol and 5.3 in the LDA.", "r²SCAN+rVV10": 24.5, "PBEsol": 22.1, "LDA": 26.2}, {"member": "Sc", "note": "By formal charges, its ions' shifts give a polarisation in µC/cm² of 1.3 in r²SCAN+rVV10, 1.2 in PBEsol and 0.7 in the LDA.", "r²SCAN+rVV10": 21.3, "PBEsol": 19.3, "LDA": 23.7}, {"member": "Y", "note": "By formal charges, its ions' shifts give a polarisation in µC/cm² of 0.2 in r²SCAN+rVV10, 0.7 in PBEsol and 1.1 in the LDA. In the LDA a direction is too flat to resolve, so the value may be as low as 0. Its own record lists a doubt.", "r²SCAN+rVV10": 22.3, "PBEsol": 20.6, "LDA": 19.9}], "agreement": {"margin": 0.4, "all methods": {"on_each_member's_sign": {"agree": 13, "disagree": 0}, "on_each_pair's_order": {"agree": 56, "disagree": 8, "too_close_to_tell": 14}}, "PBEsol against r²SCAN+rVV10": {"on_each_member's_sign": {"agree": 13, "disagree": 0}, "on_each_pair's_order": {"agree": 63, "disagree": 1, "too_close_to_tell": 14}, "mean_difference": -1.65, "mean_absolute_difference_as_percent_of_the_mean_size": 7.5, "mean_absolute_difference_in_changes_between_members_as_percent_of_their_mean_size": 29.0}, "LDA against r²SCAN+rVV10": {"on_each_member's_sign": {"agree": 13, "disagree": 0}, "on_each_pair's_order": {"agree": 59, "disagree": 5, "too_close_to_tell": 14}, "mean_difference": 1.13, "mean_absolute_difference_as_percent_of_the_mean_size": 7.1, "mean_absolute_difference_in_changes_between_members_as_percent_of_their_mean_size": 79.2}}}, {"quantity": "the permittivity between fields of ±1 MV/cm along the most polarisable axis", "methods_and_checks": ["DFT in VASP at 0 K, in small ordered cells, from structures that the learned potential PET-MAD proposed. Each functional has its own relaxations. Of the checks against measurements that bear on such cells, r²SCAN+rVV10 passed none and missed 1, as the members' records say. A doped cell is one arrangement in one shape of cell, either of which can decide the sign of a change."], "members": [{"member": "Al", "r²SCAN+rVV10": 51.5, "PBEsol": 56.5, "LDA": 47.2}, {"member": "B", "r²SCAN+rVV10": 53.0, "PBEsol": 57.7, "LDA": 48.7}, {"member": "Bi", "r²SCAN+rVV10": 54.4, "PBEsol": 59.5, "LDA": 48.2}, {"member": "Dy", "note": "Its own record lists a doubt.", "r²SCAN+rVV10": 53.6, "PBEsol": 59.5, "LDA": 53.4}, {"member": "Er", "note": "Its own record lists a doubt.", "r²SCAN+rVV10": 53.8, "PBEsol": 59.1, "LDA": 50.7}, {"member": "Ga", "r²SCAN+rVV10": 53.9, "PBEsol": 58.7, "LDA": 48.6}, {"member": "Gd", "note": "Its own record lists a doubt.", "r²SCAN+rVV10": 53.8, "PBEsol": 60.2, "LDA": 46.1}, {"member": "In", "note": "Its own record lists a doubt.", "r²SCAN+rVV10": 70.9, "PBEsol": 77.6, "LDA": 62.0}, {"member": "La", "r²SCAN+rVV10": 49.9, "PBEsol": 53.8, "LDA": 46.2}, {"member": "Lu", "note": "The field switches it in r²SCAN+rVV10 and PBEsol. Its own record lists a doubt.", "r²SCAN+rVV10": 74.0, "PBEsol": 81.0, "LDA": 64.9}, {"member": "Nd", "r²SCAN+rVV10": 50.7, "PBEsol": 56.1, "LDA": 46.5}, {"member": "Sc", "r²SCAN+rVV10": 60.0, "PBEsol": 65.8, "LDA": 53.4}, {"member": "Y", "note": "Its own record lists a doubt.", "r²SCAN+rVV10": 53.7, "PBEsol": 59.4, "LDA": 52.1}], "agreement": {"margin": 1.9, "all methods": {"on_each_member's_sign": {"agree": 13, "disagree": 0}, "on_each_pair's_order": {"agree": 44, "disagree": 1, "too_close_to_tell": 33}}, "PBEsol against r²SCAN+rVV10": {"on_each_member's_sign": {"agree": 13, "disagree": 0}, "on_each_pair's_order": {"agree": 52, "disagree": 0, "too_close_to_tell": 26}, "mean_difference": 5.52, "mean_absolute_difference_as_percent_of_the_mean_size": 9.8, "mean_absolute_difference_in_changes_between_members_as_percent_of_their_mean_size": 13.9}, "LDA against r²SCAN+rVV10": {"on_each_member's_sign": {"agree": 13, "disagree": 0}, "on_each_pair's_order": {"agree": 45, "disagree": 0, "too_close_to_tell": 33}, "mean_difference": -5.02, "mean_absolute_difference_as_percent_of_the_mean_size": 8.9, "mean_absolute_difference_in_changes_between_members_as_percent_of_their_mean_size": 42.9}}}, {"quantity": "the gap, in eV", "methods_and_checks": ["DFT in VASP at 0 K, in small ordered cells, from structures that the learned potential PET-MAD proposed. Each functional has its own relaxations, but for the hybrids and any G₀W₀, which are on the r²SCAN+rVV10 structures. Of the checks against measurements that bear on such cells, HSE06 passed 1 and missed none, as the members' records say. A doped cell is one arrangement in one shape of cell, either of which can decide the sign of a change."], "members": [{"member": "Al", "r²SCAN+rVV10": 2.55, "PBEsol": 2.15, "LDA": 2.13, "HSE06": 3.71, "dielectric-dependent hybrid": 3.58}, {"member": "B", "r²SCAN+rVV10": 2.54, "PBEsol": 2.16, "LDA": 2.13, "HSE06": 3.68, "dielectric-dependent hybrid": 3.57}, {"member": "Bi", "r²SCAN+rVV10": 1.59, "PBEsol": 1.34, "LDA": 1.26, "HSE06": 2.49, "dielectric-dependent hybrid": 2.49}, {"member": "Dy", "note": "Its own record lists a doubt.", "r²SCAN+rVV10": 2.57, "PBEsol": 2.18, "LDA": 2.18, "HSE06": 3.72, "dielectric-dependent hybrid": 3.61}, {"member": "Er", "note": "Its own record lists a doubt.", "r²SCAN+rVV10": 2.57, "PBEsol": 2.19, "LDA": 2.17, "HSE06": 3.73, "dielectric-dependent hybrid": 3.62}, {"member": "Ga", "r²SCAN+rVV10": 2.55, "PBEsol": 2.15, "LDA": 2.14, "HSE06": 3.7, "dielectric-dependent hybrid": 3.56}, {"member": "Gd", "note": "Its own record lists a doubt.", "r²SCAN+rVV10": 2.56, "PBEsol": 2.18, "LDA": 2.18, "HSE06": 3.71, "dielectric-dependent hybrid": 3.62}, {"member": "In", "note": "Its own record lists a doubt.", "r²SCAN+rVV10": 2.55, "PBEsol": 2.16, "LDA": 2.15, "HSE06": 3.7, "dielectric-dependent hybrid": 3.58}, {"member": "La", "r²SCAN+rVV10": 2.42, "PBEsol": 2.05, "LDA": 2.05, "HSE06": 3.57, "dielectric-dependent hybrid": 3.49}, {"member": "Lu", "note": "Its own record lists a doubt.", "r²SCAN+rVV10": 2.58, "PBEsol": 2.19, "LDA": 2.17, "HSE06": 3.73, "dielectric-dependent hybrid": 3.62}, {"member": "Nd", "r²SCAN+rVV10": 2.46, "PBEsol": 2.09, "LDA": 2.09, "HSE06": 3.61, "dielectric-dependent hybrid": 3.53}, {"member": "Sc", "r²SCAN+rVV10": 2.58, "PBEsol": 2.2, "LDA": 2.18, "HSE06": 3.74, "dielectric-dependent hybrid": 3.61}, {"member": "Y", "note": "Its own record lists a doubt.", "r²SCAN+rVV10": 2.57, "PBEsol": 2.19, "LDA": 2.17, "HSE06": 3.72, "dielectric-dependent hybrid": 3.62}], "agreement": {"margin": 0.02, "all methods": {"on_each_member's_sign": {"agree": 13, "disagree": 0}, "on_each_pair's_order": {"agree": 41, "disagree": 0, "too_close_to_tell": 37}}, "PBEsol against r²SCAN+rVV10": {"on_each_member's_sign": {"agree": 13, "disagree": 0}, "on_each_pair's_order": {"agree": 43, "disagree": 0, "too_close_to_tell": 35}, "mean_difference": -0.374, "mean_absolute_difference_as_percent_of_the_mean_size": 15.1, "mean_absolute_difference_in_changes_between_members_as_percent_of_their_mean_size": 16.1}, "LDA against r²SCAN+rVV10": {"on_each_member's_sign": {"agree": 13, "disagree": 0}, "on_each_pair's_order": {"agree": 43, "disagree": 0, "too_close_to_tell": 35}, "mean_difference": -0.392, "mean_absolute_difference_as_percent_of_the_mean_size": 15.9, "mean_absolute_difference_in_changes_between_members_as_percent_of_their_mean_size": 13.8}, "HSE06 against r²SCAN+rVV10": {"on_each_member's_sign": {"agree": 13, "disagree": 0}, "on_each_pair's_order": {"agree": 43, "disagree": 0, "too_close_to_tell": 35}, "mean_difference": 1.13, "mean_absolute_difference_as_percent_of_the_mean_size": 45.9, "mean_absolute_difference_in_changes_between_members_as_percent_of_their_mean_size": 23.2}, "dielectric-dependent hybrid against r²SCAN+rVV10": {"on_each_member's_sign": {"agree": 13, "disagree": 0}, "on_each_pair's_order": {"agree": 44, "disagree": 0, "too_close_to_tell": 34}, "mean_difference": 1.03, "mean_absolute_difference_as_percent_of_the_mean_size": 41.8, "mean_absolute_difference_in_changes_between_members_as_percent_of_their_mean_size": 21.2}}}]}